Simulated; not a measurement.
{"material": "amorphous HfTiO₄ on InAlAs₂", "family": "amorphous insulators on silicon, germanium and other cubic channels", "design": {"channel": "InAlAs2", "host": "Ti", "guest": "Hf", "share": 0.5, "nitrogen": 0}, "what": "one cell of amorphous HfTiO₄", "formula": "Hf17Ti17O68", "method": "Quenched from the melt with the learned potential PET-MAD, which also gave the vibrations, and relaxed with its cell in r²SCAN (our DFT code). The gap with vibrations is from one snapshot, so its difference from the gap at rest is noisy. A gap is at Γ. It passes over one filled level for every 20 anions, and up to as many empty ones that are spread over fewer than ten atoms. The optical permittivity is from r²SCAN in VASP.", "check_against_measurements": {"summary": "This method failed its check, against internal photoemission from one group on 12 channels and photoemission from seven groups on silicon. Between channels, a change in the insulator's conduction edge over the channel's valence edge was 0.68 eV off (root mean square), where 0.5 was allowed and predicting no change gives 0.70. A change of insulator was 0.69 eV off for electrons, against 0.64, and 0.87 for holes, against 0.92. Without silica, both were about twice as far off as predicting no change. Against internal photoemission, the conduction edges of insulators other than silica lay 0.5 eV too low on silicon, on average, and 0.5 eV too high on germanium. Barriers for holes were 0.7 eV too high on average, and Al₂O₃'s and HfO₂'s on silicon 0.9 to 2.3 eV too high. Nine of the alloy channels weren't compared, SiGe among them. The channel's gap, which the barrier for electrons subtracts, is unchecked, as are the density, the permittivity and the bonds.", "properties": {}}, "caveats": ["By our own rule, a cell is partly crystallised if its cations' strongest Bragg peak is over half a perfect crystal's. Glassy ones have 0.15 to 0.4 of it, and some lie between.", "The hybrid's gaps of these glasses can miss those of real films by about 2 eV either way. Silica's is 9.9 eV against a measured 8.9 (Afanas'ev and Stesmans, 2000)."], "quench_ps": 14.1, "partly_crystallised": false, "density_g_cm3": 6.179, "optical_permittivity_zz": 4.331, "gap_ev": {"r2scan": 3.6, "hse06": 4.717, "dielectric_dependent_pbe0": 5.299, "dielectric_dependent_pbe0_with_vibrations": 5.129}, "cations": {"Hf": {"anions_around": 6.529, "median_bond_angstrom": 2.11}, "Ti": {"anions_around": 5.353, "median_bond_angstrom": 1.921}}, "largest_force_left_ev_angstrom": 0.048, "structure_from_learned_potential": {"lattice_angstrom": [[11.015, 0.0, 0.0], [0.0, 11.015, 0.0], [0.0, 0.0, 11.015]], "sites_fractional": [["O", 0.7298, 0.4242, 0.1016], ["O", 0.9467, 0.5134, 0.0144], ["O", 0.3238, 0.1962, 0.12], ["O", 0.1867, 0.5638, 0.4097], ["Ti", 0.1331, 0.5199, 0.2634], ["Ti", 0.3664, 0.68, 0.7596], ["O", 0.2612, 0.2134, 0.5517], ["Ti", 0.5536, 0.4693, 0.7136], ["O", 0.735, 0.5067, 0.7038], ["O", 0.829, 0.8205, 0.2145], ["Hf", 0.3441, 0.6366, 0.4593], ["O", 0.4076, 0.8091, 0.8568], ["Ti", 0.1573, 0.1266, 0.1366], ["O", 0.2088, 0.0406, 0.9841], ["O", 0.9988, 0.4288, 0.2443], ["Hf", 0.4399, 0.2847, 0.5241], ["Hf", 0.4039, 0.3831, 0.1176], ["Ti", 0.4504, 0.99, 0.6446], ["O", 0.2604, 0.4423, 0.2013], ["Hf", 0.1538, 0.8468, 0.5282], ["O", 0.2699, 0.7874, 0.3782], ["Ti", 0.7458, 0.0732, 0.2403], ["O", 0.1189, 0.0325, 0.5033], ["Hf", 0.4633, 0.0966, 0.2198], ["O", 0.5688, 0.7556, 0.1099], ["O", 0.1913, 0.4842, 0.6698], ["O", 0.0168, 0.1433, 0.7336], ["O", 0.2983, 0.7274, 0.6089], ["O", 0.426, 0.4743, 0.4505], ["O", 0.0654, 0.9685, 0.1643], ["O", 0.4218, 0.3571, 0.6914], ["O", 0.8516, 0.0332, 0.3534], ["O", 0.7611, 0.1365, 0.8309], ["Hf", 0.2759, 0.4005, 0.8103], ["O", 0.9562, 0.4948, 0.5279], ["O", 0.2959, 0.0006, 0.2651], ["O", 0.6119, 0.8995, 0.9057], ["O", 0.7896, 0.0184, 0.0701], ["O", 0.6739, 0.6038, 0.2484], ["O", 0.8142, 0.2225, 0.1887], ["Ti", 0.6464, 0.256, 0.9331], ["Ti", 0.5869, 0.5219, 0.389], ["Hf", 0.3633, 0.1471, 0.9306], ["Hf", 0.1989, 0.8384, 0.2195], ["O", 0.3365, 0.017, 0.7833], ["O", 0.556, 0.8681, 0.6145], ["O", 0.5084, 0.1291, 0.5902], ["Ti", 0.0391, 0.5373, 0.6598], ["O", 0.9645, 0.6325, 0.8137], ["Hf", 0.9227, 0.3503, 0.1023], ["Ti", 0.7407, 0.9929, 0.9074], ["O", 0.6221, 0.4004, 0.8607], ["O", 0.3178, 0.9672, 0.5509], ["O", 0.8332, 0.3161, 0.9249], ["O", 0.306, 0.8221, 0.0687], ["O", 0.5232, 0.6326, 0.6565], ["O", 0.875, 0.8972, 0.8897], ["O", 0.5098, 0.6885, 0.3831], ["Ti", 0.4838, 0.8531, 0.0082], ["Hf", 0.8199, 0.4987, 0.8687], ["O", 0.5396, 0.1542, 0.8688], ["O", 0.3936, 0.1904, 0.3643], ["O", 0.7225, 0.6276, 0.9535], ["Hf", 0.0909, 0.6175, 0.9718], ["O", 0.1253, 0.9108, 0.7326], ["O", 0.7382, 0.8159, 0.4431], ["O", 0.6979, 0.593, 0.4926], ["O", 0.958, 0.4084, 0.7567], ["Hf", 0.9502, 0.8056, 0.734], ["Ti", 0.658, 0.7371, 0.5903], ["O", 0.9395, 0.8979, 0.5702], ["O", 0.6248, 0.1715, 0.3064], ["O", 0.3886, 0.3284, 0.9445], ["O", 0.8227, 0.2618, 0.6156], ["O", 0.5267, 0.4045, 0.2595], ["O", 0.6003, 0.9612, 0.2444], ["Ti", 0.894, 0.2433, 0.7585], ["O", 0.4859, 0.5304, 0.0546], ["O", 0.0573, 0.707, 0.6157], ["Hf", 0.2267, 0.8779, 0.8961], ["O", 0.0527, 0.226, 0.068], ["Ti", 0.6363, 0.5784, 0.0821], ["O", 0.453, 0.0108, 0.0491], ["O", 0.5649, 0.2385, 0.0944], ["O", 0.2146, 0.6928, 0.8423], ["O", 0.1401, 0.1807, 0.2971], ["O", 0.4115, 0.5363, 0.8191], ["Ti", 0.2367, 0.1127, 0.4056], ["Hf", 0.791, 0.425, 0.5446], ["Ti", 0.895, 0.8847, 0.4152], ["Hf", 0.9268, 0.8893, 0.0791], ["O", 0.732, 0.4002, 0.3677], ["Hf", 0.6493, 0.7825, 0.2815], ["O", 0.1866, 0.4732, 0.9486], ["O", 0.236, 0.2225, 0.8071], ["O", 0.065, 0.8098, 0.9787], ["O", 0.1254, 0.6624, 0.162], ["O", 0.0485, 0.831, 0.3675], ["Hf", 0.1816, 0.0962, 0.6792], ["O", 0.5982, 0.3869, 0.5603], ["Ti", 0.6737, 0.3244, 0.2325], ["O", 0.7775, 0.7634, 0.6923]]}, "structure_after_r2scan": {"lattice_angstrom": [[10.838, -0.275, 0.088], [-0.275, 11.26, -0.007], [0.088, -0.007, 10.876]], "sites_fractional": [["O", 0.7242, 0.4281, 0.0976], ["O", 0.9433, 0.5131, 0.0174], ["O", 0.3233, 0.188, 0.1211], ["O", 0.1898, 0.5617, 0.4199], ["Ti", 0.1368, 0.5141, 0.273], ["Ti", 0.3566, 0.6722, 0.762], ["O", 0.2582, 0.2101, 0.5517], ["Ti", 0.5513, 0.4733, 0.7141], ["O", 0.7372, 0.5093, 0.7026], ["O", 0.8295, 0.8154, 0.2121], ["Hf", 0.35, 0.6392, 0.4713], ["O", 0.4077, 0.8068, 0.8519], ["Ti", 0.1523, 0.1211, 0.1357], ["O", 0.2034, 0.0349, 0.9829], ["O", 0.9988, 0.4227, 0.2448], ["Hf", 0.4395, 0.2853, 0.5211], ["Hf", 0.401, 0.3744, 0.1273], ["Ti", 0.4521, 0.9946, 0.6422], ["O", 0.2584, 0.4294, 0.2134], ["Hf", 0.1577, 0.8441, 0.5285], ["O", 0.2751, 0.781, 0.3784], ["Ti", 0.7482, 0.0774, 0.239], ["O", 0.1169, 0.0248, 0.5034], ["Hf", 0.4637, 0.0919, 0.2176], ["O", 0.5673, 0.7568, 0.1024], ["O", 0.2128, 0.5109, 0.6832], ["O", 0.0107, 0.1455, 0.7271], ["O", 0.2991, 0.7396, 0.6148], ["O", 0.4246, 0.4792, 0.4493], ["O", 0.0631, 0.9679, 0.17], ["O", 0.4182, 0.361, 0.6905], ["O", 0.8537, 0.0327, 0.3494], ["O", 0.7612, 0.1385, 0.8319], ["Hf", 0.2749, 0.3983, 0.8186], ["O", 0.9675, 0.4937, 0.5346], ["O", 0.2948, 0.9964, 0.2694], ["O", 0.6152, 0.9093, 0.8991], ["O", 0.796, 0.0179, 0.0699], ["O", 0.669, 0.6081, 0.2461], ["O", 0.8163, 0.2279, 0.1824], ["Ti", 0.6433, 0.2566, 0.9285], ["Ti", 0.5881, 0.5226, 0.389], ["Hf", 0.3607, 0.1472, 0.9286], ["Hf", 0.1977, 0.8337, 0.2233], ["O", 0.3341, 0.0155, 0.7832], ["O", 0.5534, 0.8742, 0.6074], ["O", 0.5074, 0.1361, 0.5867], ["Ti", 0.0491, 0.5431, 0.6669], ["O", 0.9601, 0.6313, 0.8133], ["Hf", 0.9344, 0.3459, 0.0952], ["Ti", 0.7527, 0.9951, 0.9034], ["O", 0.6203, 0.4006, 0.8603], ["O", 0.3187, 0.9707, 0.548], ["O", 0.8316, 0.3172, 0.9238], ["O", 0.3075, 0.8243, 0.0673], ["O", 0.5094, 0.6302, 0.6429], ["O", 0.8837, 0.8982, 0.8849], ["O", 0.5168, 0.6938, 0.3913], ["Ti", 0.4834, 0.8557, 0.0048], ["Hf", 0.8171, 0.498, 0.872], ["O", 0.5333, 0.1625, 0.8546], ["O", 0.3939, 0.1911, 0.3605], ["O", 0.7223, 0.6266, 0.9497], ["Hf", 0.0935, 0.6159, 0.9837], ["O", 0.119, 0.9087, 0.7346], ["O", 0.7379, 0.8181, 0.4377], ["O", 0.7023, 0.5948, 0.4909], ["O", 0.9724, 0.4101, 0.7643], ["Hf", 0.9404, 0.7976, 0.7312], ["Ti", 0.6466, 0.7421, 0.5798], ["O", 0.9372, 0.8899, 0.5678], ["O", 0.6267, 0.1709, 0.3046], ["O", 0.383, 0.3276, 0.949], ["O", 0.8194, 0.2745, 0.6182], ["O", 0.5276, 0.3934, 0.2668], ["O", 0.6011, 0.9615, 0.2413], ["Ti", 0.8957, 0.2501, 0.7569], ["O", 0.4771, 0.5259, 0.0659], ["O", 0.0562, 0.7069, 0.6147], ["Hf", 0.2269, 0.8772, 0.894], ["O", 0.0574, 0.2231, 0.0618], ["Ti", 0.6331, 0.5754, 0.0815], ["O", 0.4541, 0.0119, 0.0437], ["O", 0.5647, 0.2346, 0.0904], ["O", 0.2071, 0.695, 0.8475], ["O", 0.1374, 0.175, 0.2969], ["O", 0.4171, 0.5378, 0.826], ["Ti", 0.2343, 0.1106, 0.4047], ["Hf", 0.7931, 0.4328, 0.5414], ["Ti", 0.8979, 0.8873, 0.4104], ["Hf", 0.9276, 0.889, 0.0776], ["O", 0.739, 0.408, 0.3622], ["Hf", 0.6462, 0.7854, 0.2743], ["O", 0.184, 0.4734, 0.9562], ["O", 0.2352, 0.22, 0.8062], ["O", 0.0659, 0.8028, 0.9948], ["O", 0.1372, 0.6518, 0.1697], ["O", 0.0513, 0.827, 0.365], ["Hf", 0.1756, 0.0926, 0.6809], ["O", 0.5974, 0.3915, 0.5554], ["Ti", 0.6774, 0.326, 0.2308], ["O", 0.7636, 0.7611, 0.6898]]}, "run_times": ["r²SCAN and HSE06 on the channel's crystal in our DFT code (8 atoms): 322 s on 16 vCPUs (Intel Xeon).", "melt, quench and vibrations of the glass with PET-MAD, 6 runs (102 atoms): 2,140 to 2,190 s each on 4 vCPUs (AMD EPYC).", "r²SCAN relaxation of the glass in our DFT code, 6 runs (102 atoms): 198 to 529 s each on 16 vCPUs (AMD EPYC, Intel Xeon).", "levels of the glass in our DFT code, once with HSE06 and twice with dielectric-dependent PBE0, 6 runs (102 atoms): 435 to 1,007 s each on 16 vCPUs (AMD EPYC, Intel Xeon).", "melt and quench of the insulator on the channel with PET-MAD, 10 runs (238 atoms): 1,167 to 1,710 s each on 16 vCPUs (AMD EPYC).", "r²SCAN relaxation of the stack in our DFT code, 10 runs (238 atoms): 309 to 554 s each on 16 vCPUs (AMD EPYC, Intel Xeon)."]}